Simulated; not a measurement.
{"formula": "SrPTe3", "space_group": "P2_1/c", "property": "point defect", "of": {"defect": "S on P's site"}, "method": {"name": "r²SCAN+rVV10 supercell at one k-point, searched from several starting structures in PBEsol, corrected for its size, and set against HSE06's band edges", "program": "VASP 6.6.1, with our DFT code for the band edges and the permittivity, and pydefect 0.10.1 for the correction"}, "notes": ["Charges from +1 to −3 were calculated, in a supercell of 60 atoms whose images lie 11.2 Å apart. There, at one mean-value k-point, away from Γ, VASP relaxed 21 defect structures with PBEsol, and then, with r²SCAN+rVV10, the best at each charge that the defect held. A relaxation stops, often at its first step in the second functional, once it is predicted to gain under 4 meV more in the first or 8 meV in the second, and that gain is counted. One that runs out of steps may have up to 50 meV left. The size correction (after Kumagai and Oba) uses a static permittivity of 11.3 to 13.6 by axis.", "The remaining notes are on the crystal's structure and ground state.", "The gap in r²SCAN+rVV10 is typically 20 to 30% too narrow, by our tests."], "caution": "Some of these results are doubtful; see the notes after them.", "structure": {"cell": {"a": 7.653, "b": 8.181, "c": 12.729, "beta": 124.59}, "sites": [["Sr", "4e", 0.2223, 0.1022, 0.2546], ["P", "4e", 0.1124, 0.6027, 0.0591], ["Te", "4e", 0.1226, 0.1913, 0.9482], ["Te", "4e", 0.2696, 0.715, 0.9503], ["Te", "4e", 0.3774, 0.0102, 0.7705]], "relaxed_in": "r²SCAN+rVV10", "starting_structure": "a calculated one from the Alexandria database"}, "values": {"host_band_gap_eV": 1.85, "stable_charges": [1, -1, -2, -3], "transition_levels": [{"charges": "+1/-1", "above_valence_band_eV": 1.13, "below_conduction_band_eV": 0.72}, {"charges": "-1/-2", "above_valence_band_eV": 1.59, "below_conduction_band_eV": 0.26}, {"charges": "-2/-3", "above_valence_band_eV": 1.78, "below_conduction_band_eV": 0.07}], "formation_energy_with_fermi_level_at_valence_band_top_eV": {"+1": 1.16, "0": 2.5, "-1": 3.41, "-2": 5.0, "-3": 6.78}, "formation_energy_with_fermi_level_in_mid_gap_eV": 2.08, "growth_for_these_energies": {"favours_the_defect": "most", "chemical_potentials_from_elements_at_0_K_eV": {"S": -0.9, "P": 0.0}, "in_equilibrium_with": ["the phases into which the crystal would decompose, in its place", "elemental P", "elemental Te", "solid SrTe from the Materials Project", "solid SrS from the Materials Project"]}, "unpaired_electrons": {"+1": 0, "-1": 0, "-2": 1, "-3": 0}, "capture_of_a_carrier": {"charge_before": 0, "captures": "electron", "zero_phonon_line_eV": 0.94, "relaxation_energy_eV": 0.47, "mean_phonon_energy_meV": 11, "huang_rhys_factor": 41.3, "classical_barrier_to_nonradiative_capture_eV": 0.11, "emission_peak_if_radiative_eV": 0.47, "emission_width_at_300_K_eV": 0.37}}, "ground_state": {"method": "r²SCAN+rVV10", "program": "our DFT code", "energy_above_hull_meV_per_atom": 32, "magnetic_order": "none"}, "notes_on_the_results": {"notes": ["Aligned by the mean electrostatic potential, HSE06's valence-band top lies 0.26 eV below r²SCAN+rVV10's, and its conduction-band bottom 0.17 eV above r²SCAN+rVV10's, whose gap is 1.42 eV with the supercell's settings. These values leave out spin–orbit coupling, which narrows the ground state's gap by 0.06 eV. Unless it is said below, a deep level stays put while those edges move, so its depth changes by that edge's shift.", "The level (+1/−1) takes more than one electron at once (negative U), and there the charge 0 lies 0.22 eV higher.", "At a charge of +1, it has 1 P at 2.18 Å and 1 Te at 2.45 Å, where P had 1 P at 2.26 Å and 3 Te at 2.43 to 2.47 Å (of which 2 Te are now 2.75 to 3.22 Å away), and one Te atom has moved 0.8 Å away from the defect's site. At a charge of −1, it has 3 Te at 2.46 to 2.70 Å, where P had 1 P at 2.26 Å and 3 Te at 2.43 to 2.47 Å (of which 1 P is now 3.51 Å away), and lies 1.4 Å off the site. At a charge of −2, with one unpaired electron and 72% of the atoms' spin on three Te and one S, it has 3 Te at 2.52 to 2.66 Å, where P had 1 P at 2.26 Å and 3 Te at 2.43 to 2.47 Å (of which 1 P is now 3.36 Å away), and lies 1.3 Å off the site. At a charge of −3, it has 2 Te at 2.49 Å and 1 P at 2.68 Å, where P had 1 P at 2.26 Å and 3 Te at 2.43 to 2.47 Å (of which 1 Te is now 3.46 Å away), and lies 1.2 Å off the site, and 2 Te atoms have moved 0.8 to 0.9 Å off their sites.", "These energies put the crystal 32 meV per atom above its competing phases of other formulas, so it is taken as level with them, which narrows the chemical potentials' range or fixes them.", "At a charge of 0 the defect can capture an electron from the conduction-band bottom, which frees 0.94 eV. The atoms then move, by 7.9 amu^½ Å in mass-weighted distance, and give 0.47 eV to phonons, so the emission peaks at 0.47 eV. Of that relaxation, 0.05 eV is the correction for the cell's size, mostly for the ions' polarisation beyond it. The motion and its forces are only those within the cell. By the forces that set off that motion, the phonons' mean energy is 11 meV, and so the Huang–Rhys factor is 41. That makes the band 0.17 eV wide at half its height in the cold, and 0.37 eV at 300 K. The two states' parabolas cross 0.11 eV up, which is the classical barrier to capture without light. Any error in HSE06's gap passes into these energies. This capture is at the level (0/−1), 0.91 eV above the valence-band top and 0.94 eV below the conduction-band bottom. That isn't among the levels above, since the state at a charge of 0 misses being stable by 0.22 eV where it comes nearest. In that state, with one unpaired electron and 71% of the atoms' spin on two Te and one P, it has 3 Te at 2.46 to 2.86 Å, where P had 1 P at 2.26 Å and 3 Te at 2.43 to 2.47 Å (of which 1 P is now 3.62 Å away), and lies 1.4 Å off the site, and 2 Te atoms have moved 0.6 to 0.7 Å off their sites. Stiff modes rule the phonons' mean energy, so the Huang–Rhys factor is a lower bound. In our tests in GaN, this method's emission peaks were 0.15 to 0.9 eV too low.", "That near the conduction-band bottom, and at so high a charge, (−1/−2) and (−2/−3) may not lie in the gap at all, given the error of the correction for the cell's size.", "The level (−2/−3) lies inside r²SCAN's own conduction band, and would leave the gap if it moved with that edge to HSE06's. The charge −2 is stable by only 0.10 eV, which is within this method's error, so it may not be stable at all. Only the nearest neighbours are listed, so longer bonds may be left out."], "on_the_method": {"known_error": "Twenty donors' levels were 0.15 eV from measured ones on average, but the seven deeper than 0.1 eV were 0.4 off and the worst 1.4; formation energies were 0.5 eV off for Schottky and Frenkel pairs, nearly all in halides, and a like calculation of neutral oxygen vacancies was 0.8 eV off."}}, "run_times": {"this_property": ["Our DFT code, r²SCAN single point (20 atoms, 18 k-points): 14 s on 4 vCPUs (Intel Xeon).", "Our DFT code, r²SCAN single point (20 atoms, 60 k-points): 16 s on 16 vCPUs (AMD EPYC).", "Our DFT code, r²SCAN single point with band energies, 4 runs (20 atoms): from 18 s (36 k-points, bands at 4 k-points) to 29 s (18 k-points, bands at 70 k-points) on 16 vCPUs, summing to 96 s.", "Our DFT code, r²SCAN single point with band energies (20 atoms, 18 k-points, bands at 8 k-points): 21 s on 4 vCPUs (Intel Xeon).", "Our DFT code, HSE06 single point with band energies (20 atoms, 24 k-points, bands at 6 k-points): 9.5 min on 32 vCPUs (Intel Xeon).", "Our DFT code, r²SCAN DFPT Γ-point phonons, permittivity and Born charges with their ground state (20 atoms, 24 k-points, further k-points of its own for the field's response): 1.8 min on 16 vCPUs (AMD EPYC).", "pydefect, finite-size charge corrections, 24 runs: 1 to 4 s each on 4 vCPUs (AMD EPYC), summing to 63 s.", "Its runs, timed or not, include those on the perfect crystal, and any on an element, but not those behind its hull of competing phases."]}}